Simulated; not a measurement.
{"formula": "Y6O5F8", "space_group": "C222", "property": "electric field gradients and quadrupole couplings", "method": {"name": "r²SCAN", "program": "dft", "known_error": "In our tests on 74 crystals, 83 quadrupole couplings of various elements lay typically 10% from the measured ones, and within 25% four times in five, though small ones can be far off."}, "notes": ["The gradients are for atoms at rest. Vzz is the tensor's principal value of largest size. A coupling is the size of eQVzz/h, for the isotope's tabulated quadrupole moment Q (Stone, IAEA, INDC(NDS)-0833, 2021). A site's number counts its element's sites in the structure's order.", "The remaining notes are on the crystal's structure and ground state.", "The gap in r²SCAN is typically 20 to 30% too narrow, by our tests."], "caution": "Some of these results are doubtful; see the notes after them.", "structure": {"cell": {"a": 5.457, "b": 17.274, "c": 5.463}, "sites": [["Y", "4k", 0.25, 0.25, 0.7964], ["Y", "8l", 0.2318, 0.0877, 0.213], ["O", "2a", 0, 0, 0], ["O", "4g", 0, 0.1705, 0], ["O", "4g", 0, 0.3396, 0], ["F", "2b", 0, 0.5, 0], ["F", "2d", 0, 0, 0.5], ["F", "4h", 0, 0.1473, 0.5], ["F", "4h", 0, 0.2906, 0.5], ["F", "4h", 0, 0.4315, 0.5]], "relaxed_in": "r²SCAN", "starting_structure": "a calculated one from the Materials Project"}, "values": {"sites": {"Y1": {"Vzz_1e21_V_per_m2": -5.19, "asymmetry": 0.54}, "Y2": {"Vzz_1e21_V_per_m2": -7.23, "asymmetry": 0.93}, "O1": {"Vzz_1e21_V_per_m2": -1.33, "asymmetry": 0.76, "Vzz_axis": "along c", "isotope": "17O", "quadrupole_coupling_size_MHz": 0.821, "highest_NQR_line_MHz": 0.226}, "O2": {"Vzz_1e21_V_per_m2": -1.1, "asymmetry": 0.31, "Vzz_axis": "at 41° to its shortest bond (to Y)", "isotope": "17O", "quadrupole_coupling_size_MHz": 0.681, "highest_NQR_line_MHz": 0.201}, "O3": {"Vzz_1e21_V_per_m2": -0.94, "asymmetry": 0.75, "Vzz_axis": "at 40° to its shortest bond (to Y)", "isotope": "17O", "quadrupole_coupling_size_MHz": 0.582, "highest_NQR_line_MHz": 0.16}, "F1": {"Vzz_1e21_V_per_m2": -0.31, "asymmetry": 0.26}, "F2": {"Vzz_1e21_V_per_m2": -1.09, "asymmetry": 0.8}, "F3": {"Vzz_1e21_V_per_m2": -2.78, "asymmetry": 0.88}, "F4": {"Vzz_1e21_V_per_m2": -3.94, "asymmetry": 0.68}, "F5": {"Vzz_1e21_V_per_m2": -5.27, "asymmetry": 0.65}}}, "ground_state": {"method": "r²SCAN", "program": "dft", "energy_above_hull_meV_per_atom": 77, "magnetic_order": "none"}, "notes_on_the_results": {"notes": ["By Löwdin's projections, O1's p orbital along the axis of Vzz holds 1.70 electrons, and the two across it 1.67 each on average; O2's p orbital along the axis of Vzz holds 1.68 electrons, and the two across it 1.67 each on average; O3's p orbital along the axis of Vzz holds 1.68 electrons, and the two across it 1.68 each on average. These counts move charge from anions to cations, so they compare only between sites with like neighbours, and to about 0.03 electron. In our tests an imbalance of under 0.2 electron followed the gradient poorly.", "Where the asymmetry is near 1, Vzz's sign and axis say little.", "The remaining notes are on the crystal's structure and ground state.", "The crystal's relaxation began in space group C2 with 19 atoms in the primitive cell, and ended within 0.03 Å of the higher symmetry of space group C222.", "Another structure of this formula, one from the Materials Project in space group P2_1/c, lies 64 meV per atom below the crystal."]}, "run_times": {"this_property": ["r²SCAN single point with electric field gradients (19 atoms, 192 k-points): 7 s on 16 vCPUs (AMD EPYC).", "r²SCAN single point (19 atoms, 192 k-points): 18 s on 16 vCPUs (AMD EPYC).", "Together these used 6.7 vCPU-minutes."]}}